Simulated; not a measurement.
{"formula": "BaPd4SbAs2", "space_group": "P4/mmm", "property": "electric field gradients and quadrupole couplings", "method": {"name": "r²SCAN", "program": "dft", "known_error": "In our tests on 74 crystals, 83 quadrupole couplings of various elements lay typically 10% from the measured ones, and within 25% four times in five, though small ones can be far off."}, "notes": ["The gradients are for atoms at rest. Vzz is the tensor's principal value of largest size. A coupling is the size of eQVzz/h, for the isotope's tabulated quadrupole moment Q (Stone, IAEA, INDC(NDS)-0833, 2021).", "Spin–orbit coupling is left out, which can move the gradients at and beside Sb. In our tests it moved some heavy elements' by next to nothing, and Bi's in Bi₂Se₃ by over half."], "caution": "Some of these results are doubtful; see the notes after them.", "values": {"sites": {"Ba": {"Vzz_1e21_V_per_m2": -1.44, "asymmetry": 0.0, "isotope": "137Ba", "quadrupole_coupling_size_MHz": 8.19, "highest_NQR_line_MHz": 4.1}, "Pd": {"Vzz_1e21_V_per_m2": null}, "Sb": {"Vzz_1e21_V_per_m2": 5.09, "asymmetry": 0.0, "isotope": "121Sb", "quadrupole_coupling_size_MHz": 66.8, "highest_NQR_line_MHz": 20.0}, "As": {"Vzz_1e21_V_per_m2": 16.7, "asymmetry": 0.0, "Vzz_axis": "along c (towards a neighbouring As)", "isotope": "75As", "quadrupole_coupling_size_MHz": 125, "highest_NQR_line_MHz": 62.7}}}, "structure": {"cell": {"a": 4.471, "c": 8.217}, "sites": [["Ba", "1a", 0, 0, 0], ["Pd", "4i", 0, 0.5, 0.3184], ["Sb", "1b", 0, 0, 0.5], ["As", "2h", 0.5, 0.5, 0.1648]], "relaxed_in": "r²SCAN", "starting_structure": "a calculated one from the Alexandria database"}, "ground_state": {"method": "r²SCAN", "program": "dft", "energy_above_hull_meV_per_atom": 56, "magnetic_order": "none"}, "notes_on_the_results": {"notes": ["In 10²¹ V/m², Vzz comes out as −4.72 (asymmetry 0.72) at Pd. That isn't given as a value, since it's what is left of large parts that cancel, on which our codes have disagreed.", "By Löwdin's projections, As's p orbital along the axis of Vzz holds 1.02 electrons, and the two across it 1.28 each on average. These counts move charge from anions to cations, so they compare only between sites with like neighbours, and to about 0.03 electron. In our tests such counts followed large changes of a gradient, but not always those of about 10%.", "At Ba and Sb, a coarser mesh of k-points may change the gradient by up to a quarter, or by 0.04 × 10²¹ V/m² where it is small."]}, "run_times": {"this_property": ["r²SCAN single point with electric field gradients (8 atoms, 2,268 k-points): 12 s on 16 vCPUs (AMD EPYC).", "r²SCAN single point with electric field gradients (8 atoms, 1,152 k-points): 25 s on 4 vCPUs (AMD EPYC).", "r²SCAN single point (8 atoms, 512 k-points): 19 s on 4 vCPUs (AMD EPYC).", "Together these used 6.1 vCPU-minutes."]}}